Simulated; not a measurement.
{"formula": "ScGa3N4", "space_group": "Cm", "property": "vacancy", "of": {"defect": "Sc vacancy", "charge": 0}, "method": {"name": "r²SCAN supercell, relaxed in a fixed cell", "program": "dft", "known_error": "In 25 pure metals the vacancy's energy was 0.3 eV from the measured one on average and up to 1.1 eV off, and five vacancies other than O's in compounds with a gap were 0.2 to 1.1 eV too low; no alloy or metallic compound was checked, and of magnetic compounds only two oxides, whose O vacancies were 0.3 and 0.9 eV too high."}, "notes": ["It is in a supercell of 80 atoms that repeats every 10.1 Å.", "In the compound the chemical potential of Sc is at most its element's, and wherever it is lower, the vacancy costs less by as much.", "Only the neutral defect was calculated, though in a crystal with a gap a charged one may cost less.", "The remaining notes are on the crystal's structure and ground state.", "The gap in r²SCAN is typically 20 to 30% too narrow, by our tests."], "structure": {"cell": {"a": 11.922, "b": 3.263, "c": 5.664, "beta": 118.33}, "sites": [["Sc", "2a", 0, 0, 0], ["Ga", "2a", 0.2433, 0, 0.9038], ["Ga", "2a", 0.4974, 0, 0.4916], ["Ga", "2a", 0.7493, 0, 0.4161], ["N", "2a", 0.057, 0, 0.7067], ["N", "2a", 0.3067, 0, 0.3015], ["N", "2a", 0.5645, 0, 0.242], ["N", "2a", 0.8014, 0, 0.8011]], "relaxed_in": "r²SCAN", "starting_structure": "an ordered model of a disordered alloy, made by putting other elements into a structure from the Materials Project or the Crystallography Open Database and relaxing it with the learned potential PET-OMat"}, "values": {"formation_energy_with_its_atom_put_in_its_element_eV": 9.43, "the_same_with_no_atom_moved_eV": 9.85, "element_as": "hcp Sc (space group P6_3/mmc, ferromagnetic in r²SCAN, unlike the real metal; the moments lower that metal by about 40 meV per Sc atom)", "change_of_net_moment_muB": 3.0}, "ground_state": {"method": "r²SCAN", "program": "dft", "energy_above_hull_meV_per_atom": 135, "magnetic_order": "none"}, "notes_on_the_results": {"notes": ["Relaxing moves the nearest atoms: 4 N by between 0.06 Å inwards and 0.16 Å outwards.", "The crystal's gap in r²SCAN is 2.58 eV, and the vacancy leaves 3.0 empty states in it, about 1.4 eV above the valence band. Its filled levels lie up to about 0.3 eV above the valence band.", "A learned potential (PET-OMat) gave DFT its first guess. It also pushed the atoms around this vacancy to look for other minima, and found four low ones. None of those led DFT to a clearly lower form. Four further starting structures for DFT had a new bond between two of the vacancy's anions. Those gave no clearly lower form. Also relaxed: the same site from a pushed guess, 0.28 eV higher (its largest move is N's 0.97 Å, its shortest new contact is N–N at 1.37 Å and its highest filled level lies about 1.0 eV above the valence band); the same site from another pushed guess, 0.93 eV higher (its largest move is N's 2.18 Å, its shortest new contact is N–N at 1.43 Å and its highest filled level lies about 1.1 eV above the valence band); the same site from another pushed guess, 1.17 eV higher (its largest move is N's 1.23 Å, its shortest new contact is N–N at 1.34 Å and its highest filled level lies about 1.4 eV above the valence band); the same site from another pushed guess, 1.35 eV higher."]}, "run_times": {"this_property": ["The learned potential PET-OMat, relaxations of a supercell with a vacancy (79 atoms, 1 defect position): 42 s on 16 vCPUs (Intel Xeon).", "r²SCAN relaxation in a fixed cell, 19 runs (9 k-points): from 32 s (80 atoms, 5 steps) to 2.7 min (79 atoms, spin-polarised, 15 steps) on 16 vCPUs (AMD EPYC), summing to 24 min.", "r²SCAN single point, 22 runs (79 atoms, spin-polarised): from 36 s to 66 s (both of those: 9 k-points) on 16 vCPUs (AMD EPYC), summing to 18 min.", "r²SCAN single point, 2 runs (8 atoms): 7 s (90 k-points) and 10 s (270 k-points) on 4 vCPUs (AMD EPYC).", "Together these used 11 vCPU-hours.", "Its runs, timed or not, include those on the perfect crystal, but not any shared ones behind its element's energy."]}}